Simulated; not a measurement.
{"formula": "NiCr2S4", "space_group": "C2/m", "property": "magnetic ground state among collinear orders", "method": {"name": "r²SCAN", "program": "dft", "known_error": "On insulators without a U in our tests, it told rightly whether a magnet has a net moment or is an antiferromagnet in 124 of 135, missed measured ordered moments by 0.4 μB on average, and gave an order to 9 of 22 that really have none. Its competing phases and elements may have used one too. Put on one zero, their energies agreed within 0.13 meV per atom in nine of ten, but about one magnetic run in fifty ended in another state."}, "notes": ["The moments are spins alone, and a site's is that within a sphere whose radius is about 0.4 of its atom's shortest bond.", "A label such as S2 counts that element's sites, in the structure's order.", "A real form can lie above another if it is made at high pressure or temperature. DFT can also misrank two forms, as r²SCAN puts rutile above anatase, and hcp Co above bcc.", "r²SCAN's large moments can open a gap in a chalcogenide or pnictide of Fe, Co or Ni that is really a metal, as FeSe is, though a real gap may also be over twice as wide."], "caution": "Some of these results are doubtful; see the notes after them.", "structure": {"cell": {"a": 12.469, "b": 3.445, "c": 5.898, "beta": 117}, "sites": [["Ni", "2a", 0, 0, 0], ["Cr", "4i", 0.262, 0, 0.2818], ["S", "4i", 0.1208, 0, 0.4474], ["S", "4i", 0.3656, 0, 0.0214]], "relaxed_in": "r²SCAN", "starting_structure": "a calculated one from the Materials Project"}, "values": {"magnetic_order": "antiferromagnetic", "kind_of_order_is_decided_in_this_method": true, "net_moment_μB_per_formula_unit": 0.0, "site_moments_μB": {"Ni": [1.31, -1.31], "Cr": [2.62, -2.62], "S2": [0.13, -0.13]}, "list_of_orders": [{"order": "Cr opposed to Ni (spins opposed in all of the Cr–Ni pairs at 2.91 Å, none of the Cr–Cr pairs at 3.33 Å, none at 3.60 Å, all of the Cr–Ni pairs at 4.31 Å, all at 4.51 Å and none of the Cr–Cr pairs at 5.25 Å)", "energy_meV_per_magnetic_atom": 0}, {"order": "the ground state's order (spins opposed in all of the Cr–Ni pairs at 2.91 Å, all of the Cr–Cr pairs at 3.33 Å, none at 3.60 Å, none of the Cr–Ni pairs at 4.31 Å, all at 4.51 Å and all of the Cr–Cr pairs at 5.25 Å)", "energy_meV_per_magnetic_atom": 3.6}, {"order": "spins opposed in none of the Cr–Ni pairs at 2.91 Å, all of the Cr–Cr pairs at 3.33 Å, all at 3.60 Å, all of the Cr–Ni pairs at 4.31 Å, none at 4.51 Å and none of the Cr–Cr pairs at 5.25 Å", "energy_meV_per_magnetic_atom": 10.8}]}, "ground_state": {"method": "r²SCAN", "program": "dft", "energy_above_hull_meV_per_atom": 10}, "notes_on_the_results": {"notes": ["By their coarse meshes of k-points, the list's energies can be several meV off.", "The crystal lies 10 meV per atom above another structure of this formula, one from our own calculations in space group I4_1md.", "Spins are opposed in all of the Cr–Ni pairs at 2.92 Å and in all of the Cr–Cr pairs at 3.22 Å. The spins form alternating (001) layers, 1.5 to 2.3 Å apart.", "This is the lowest state found from 22 collinear starts. The list's distances and energies, per Ni or Cr atom, are from rougher runs with fewer k-points, on the structure relaxed from parallel spins. With the two compared states relaxed and with the full k-points, this state lies 10.6 meV per Ni or Cr atom below the state that parallel spins led to. The order that is lowest in the list ends 10.6 meV per Ni or Cr atom above this one. Some spins of a parallel start turned over by themselves, so there is no relaxed parallel state to compare with. The list leaves out further states, from +12.3 up.", "This order ends lower than in the list, after a relaxation that strains the crystal by up to 1.7% and shifts atoms by up to 0.06 Å."]}}